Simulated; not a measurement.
{"formula": "Ni2MnGa", "space_group": "I4/mmm", "property": "magnetic moments under pressure", "method": {"name": "r²SCAN, from cells of slightly less and more volume with the shape and atoms relaxed, at 0 K", "program": "dft", "known_error": "In our tests of r²SCAN on three strongly magnetic metals, the net moment's fall with pressure was within 12% of the measured one in two of them, but three times too small in YFe₂, and in 29 crystals whose d ln m/d ln V was 1 or more, another meta-GGA found no magnetic order in half, and typically differed by a factor of two in the rest."}, "notes": ["The remaining notes are on the crystal's structure and ground state.", "r²SCAN can give a metal moments that are too large, or that the real one lacks, and can choose the wrong order."], "values": {"log_moment_slope_with_log_volume": 0.52, "hydrostatic_bulk_modulus_GPa": 165}, "measured": ["Measured on Ni2MnGa (L2_1, Fm-3m): bulk modulus 146 GPa.", "Measured on Ni2MnGa (Fm-3m): bulk modulus 133 GPa."], "structure": {"cell": {"a": 3.88, "c": 6.371}, "sites": [["Ni", "4d", 0, 0.5, 0.25], ["Mn", "2a", 0, 0, 0], ["Ga", "2b", 0, 0, 0.5]], "relaxed_in": "r²SCAN", "starting_structure": "a calculated one from the Materials Project"}, "ground_state": {"method": "r²SCAN", "program": "dft", "energy_above_hull_meV_per_atom": 0, "magnetic_order": "ferromagnetic"}, "notes_on_the_results": {"notes": ["With 2% less and more volume (steps of 0.02 in ln V), and the shape and atoms relaxed, in the same magnetic order, the pressure changes by +3.47 and −3.15 GPa, which is a bulk modulus of 165 GPa. Each 1% of volume changes a by 0.42% and c by 0.17%.", "The integral of the spin density's size, which is 1.32 μB per atom, changes by −1.05% when squeezed and by +1.03% when stretched, so d ln m/d ln V is 0.52. The net moment changes by −0.048 and +0.047 μB per formula unit."]}, "run_times": {"this_property": ["r²SCAN relaxation in a fixed cell, 7 runs (4 atoms, 17×17×17 k-mesh, spin-polarised, 1 step): 22 to 40 s each on 16 vCPUs, summing to 3.8 min."]}}